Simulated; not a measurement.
{"formula": "TiV2Ir", "space_group": "P4_2/mmc", "property": "plasma frequency and Fermi velocity", "method": {"name": "r²SCAN", "program": "The DFT code and BoltzTraP2 26.3.1", "known_error": "In our tests on 28 metals, its plasma frequencies missed the measured ones by 13% in the median and were mostly too high, most of all in the magnets Fe and FeSn, at 1.7 and 2.6 times the measured."}, "notes": ["BoltzTraP2 interpolated the bands from 612 irreducible k-points. The sums over the Fermi surface are at 300 K, without spin–orbit coupling. The plasma frequency is Drude's, unscreened. All electrons are taken to have one mean free path λ, which isn't calculated. Correlations that make electrons heavier are left out.", "These are the figures of the magnetic order that is given, and can change much with that order."], "caution": "The crystal's structure or ground state is in some doubt; see the notes after the results.", "structure": {"cell": {"a": 4.8, "c": 4.902}, "sites": [["Ti", "2e", 0, 0, 0.25], ["V", "4k", 0.2524, 0.5, 0.5], ["Ir", "2c", 0, 0.5, 0]], "relaxed_in": "r²SCAN", "starting_structure": "a calculated one from the Open Quantum Materials Database"}, "values": {"plasma_frequency_eV": 3.63, "rms_fermi_velocity_1e5_m_per_s": 3.45, "resistivity_times_mean_free_path_1e-16_ohm_m2": 13.9, "lowest_plasma_frequency_eV": 3.42, "highest_plasma_frequency_eV": 4.03, "resistivity_times_mean_free_path_along_best_axis_1e-16_ohm_m2": 11.7, "resistivity_times_mean_free_path_along_worst_axis_1e-16_ohm_m2": 15.3}, "ground_state": {"method": "r²SCAN", "program": "dft", "energy_above_hull_meV_per_atom": 43, "magnetic_order": "antiferromagnetic", "kind_of_order_is_decided_in_this_method": false}, "notes_on_the_results": {"notes": ["The plasma frequency is 3.42 eV in the ab plane and 4.03 along c, with a root mean square of 3.63. On their own k-mesh, these sums have 0.60 states per eV and atom at the Fermi level.", "The resistivity times λ is 15.3 × 10⁻¹⁶ Ω m² in the ab plane and 11.7 along c, with a harmonic mean of 13.9.", "The remaining notes are on the crystal's structure and ground state.", "The magnetic order is undecided, since the lowest states are too close to rank with confidence. Only some starts reach its moments, and DFT often gives such a metal moments that the real one lacks, so this one's may not be real."]}, "run_times": {"this_property": ["r²SCAN single point with band energies, 8 runs (16 atoms, 350 k-points, spin-polarised): from 23 s (bands at 45 k-points) to 74 s (bands at 320 k-points) on 16 vCPUs (AMD EPYC), summing to 5.7 min.", "BoltzTraP2, band interpolation and Boltzmann transport, 4 runs (16 atoms, 24 bands): from 4 s (45 irreducible k-points) to 7 s (612 irreducible k-points) on 4 vCPUs (AMD EPYC), summing to 20 s.", "Together these used 92 vCPU-minutes."]}}